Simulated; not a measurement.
{"formula": "Y2Fe3Si5", "space_group": "Ibam", "property": "altermagnetism and spin splitting", "method": {"name": "r²SCAN", "program": "dft", "known_error": "Its classing of a given order agreed with a second analysis for all 137 antiferromagnets in our tests, so it is as sure as the calculated order and structure."}, "notes": ["The remaining notes are on the crystal's structure and ground state.", "r²SCAN puts the magnetic metals Cr, Fe and Co too low in energy beside many of their compounds, so one that has been made can seem unstable, most of all where that element is among its competing phases.", "r²SCAN can give a metal moments that are too large, or that the real one lacks, and can choose the wrong order."], "caution": "The crystal's structure or ground state is in some doubt; see the notes after the results.", "values": {"is_altermagnet": false, "largest_spin_moment_within_a_sphere_μB": 2.14, "best_other_order_less_best_altermagnet_meV_per_magnetic_atom": -103}, "structure": {"cell": {"a": 9.419, "b": 11.824, "c": 5.389}, "sites": [["Y", "8j", 0.232, 0.3638, 0], ["Fe", "4a", 0, 0, 0.25], ["Fe", "8j", 0.089, 0.6428, 0], ["Si", "4b", 0.5, 0, 0.25], ["Si", "8g", 0, 0.2137, 0.25], ["Si", "8j", 0.1725, 0.1002, 0]], "relaxed_in": "r²SCAN", "starting_structure": "a guess, made by putting other elements into another crystal's structure, and relaxing or resizing it with learned potentials"}, "ground_state": {"method": "r²SCAN", "program": "dft", "energy_above_hull_meV_per_atom": 9, "magnetic_order": "antiferromagnetic"}, "notes_on_the_results": {"notes": ["In the calculated order, spins are parallel out to 3.17 Å, and opposed in all of the Fe2–Fe2 pairs at 3.77 Å and in all at 4.32 Å. An element's sites are numbered as they come in the structure. The real crystal's pattern can be another.", "It isn't an altermagnet, since a translation takes one spin's atoms to the other's, which makes the two spins' bands the same at every k-point. Of the orders that were searched, the best altermagnet lies 103 meV per Fe higher. That compares the best order of each sort on the structure and k-points of the search's rougher runs, and so leaves out what each gains by relaxing.", "The remaining notes are on the crystal's structure and ground state.", "In its magnetic order, a distortion strains the crystal by up to 0.2% and shifts atoms by up to 0.02 Å, which is averaged out in the structure that is given."]}}